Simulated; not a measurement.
{"formula": "GeSe", "space_group": "Imm2", "property": "orbital make-up of the electronic states", "method": {"name": "r²SCAN+rVV10, with Löwdin's projections of the states", "program": "our DFT code", "known_error": "In our tests on 61 crystals, our DFT code and VASP agreed within 0.05 eV on a centre and 1 point on a share nine times in ten, but another choice of orbitals often changes a share by 10 to 60% of itself, and typically moves a centre by 0.1 eV, or by 0.3 for an early metal's d and 0.7 for a metal's p."}, "notes": ["Our DFT code projects the states on free atoms' orbitals, made orthogonal by Löwdin's method, and our own script averages over energy, so counts and shares are approximate.", "A shell's centre is the mean energy of the middle 80% of its filled states, over all its element's atoms, and its marks are the means around their 10% and 90% points. Its count includes its share of the bonds, so a formally empty shell has one too.", "Energies are from the valence-band top, and states are counted down to −17 eV. A shell may have gaps between its marks, so its centre is a mean and needn't be a level. Weight in a distant band can pull a mark far out, and the centre too.", "The shares of the highest filled and the lowest empty state are means over any states that are degenerate with them. Those within 0.3 eV can differ, since a flatter band nearby can outweigh that state.", "The rest of the states lies in shells that aren't named, such as most elements' outer s, or in no orbital, as between the atoms.", "These states are calculated without spin–orbit coupling, which would split Se 4p."], "caution": "The crystal's structure or ground state is in some doubt; see the notes after the results.", "structure": {"cell": {"a": 3.716, "b": 14.071, "c": 5.819}, "sites": [["Ge", "2a", 0, 0, 0], ["Ge", "4d", 0, 0.1738, 0.4941], ["Se", "2b", 0, 0.5, 0.7948], ["Se", "4d", 0, 0.2023, 0.0591]], "relaxed_in": "r²SCAN+rVV10", "starting_structure": "a calculated one from the Alexandria database"}, "values": {"filled_shells": {"Ge 4s": {"electrons_per_atom": 1.8, "centre_eV": -6.96, "lower_mark_eV": -11.0, "upper_mark_eV": -1.4}, "Ge 4p": {"electrons_per_atom": 2.0, "centre_eV": null, "lower_mark_eV": null, "upper_mark_eV": -1.2}, "Se 4p": {"electrons_per_atom": 4.3, "centre_eV": -3.17, "lower_mark_eV": -7.3, "upper_mark_eV": -1.0}}, "shares_within_0.3_eV_of_the_valence_band_top_percent": {"Se 4p": 62, "Ge 4s": 20, "Ge 4p": 16, "the rest": 3}, "shares_within_0.3_eV_of_the_conduction_band_bottom_percent": {"Ge 4p": 78, "Se 4p": 7, "Ge 4s": 1, "the rest": 14}, "shares_of_the_highest_filled_state_percent": {"Se 4p": 65, "Ge 4s": 22, "Ge 4p": 10, "the rest": 2}, "shares_of_the_lowest_empty_state_percent": {"Ge 4p": 80, "Se 4p": 4, "Ge 4s": 1, "the rest": 15}}, "ground_state": {"method": "r²SCAN+rVV10", "program": "our DFT code", "energy_above_hull_meV_per_atom": 105, "magnetic_order": "none"}, "notes_on_the_results": {"notes": ["Part of Ge 4p lies far down, among the s bands, which pull its lower mark down to −12.2 eV, and can pull its centre too, which comes out at −3.89 eV, so neither is given as a value.", "The remaining notes are on the crystal's structure and ground state.", "The crystal lies 105 meV per atom above another structure of this formula, one from Alexandria in space group R-3m, whose strongest bonds, judged by their lengths, form layers.", "Another structure of this formula, a measured one (COD 1528768) in space group Pnma, whose strongest bonds, judged by their lengths, form layers, lies 76 meV per atom below the crystal.", "At its size, the gap in r²SCAN+rVV10 is typically 20 to 40% too narrow, by our tests, and can be under half the real one."]}, "run_times": {"this_property": ["Our DFT code, r²SCAN+rVV10 single point with density of states (6 atoms, 8×8×8 k-mesh, 16×16×16 k-mesh for the density of states): 48 s on 16 vCPUs (Intel Xeon)."]}}